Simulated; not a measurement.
{"formula": "Cu3(PO4)2", "space_group": "P2_1/c", "property": "effective masses", "method": {"name": "r²SCAN without spin–orbit coupling or phonons, as the bare bands' conductivity masses, averaged over each edge's carriers at 300 K", "program": "The DFT code and BoltzTraP2 26.3.1"}, "notes": ["A carrier's mass is the harmonic mean over directions.", "The distance to the next band is the least at one k-point, among the states within 0.1 eV of the edge.", "The moments are held in their order, which a real crystal may have lost at 300 K. Another order, even of nearly the same energy, can halve or double a heavy mass.", "Values are capped at 50 mₑ. A heavier mass is only rough, and the interpolation's noise can make it far too light.", "Coordinates of k are in the reciprocal axes of the conventional cell.", "The remaining notes are on the crystal's structure and ground state.", "r²SCAN can choose the wrong magnetic order, or give one to a crystal that really has none."], "caution": "Some of these results are doubtful; see the notes after them.", "values": {"electron_mass_mₑ": 18, "electron_masses_by_direction_mₑ": {"at 6° from a": 9.8, "at 6° from the normal to the ab plane": 25, "along b": 46}, "electron_density_of_states_mass_mₑ": 13, "effective_density_of_conduction_states_at_300_K_per_cm3": 1.2e+21, "conduction_bottom_at": "near k = (0.52, 0.13, −0.34)", "distance_to_the_next_conduction_band_of_its_spin_eV": 0.05, "hole_mass_mₑ": 4.5, "hole_masses_by_direction_mₑ": {"at 10° from the normal to the ab plane": 1.8, "at 10° from a": 8.4, "along b": "over 50"}, "hole_density_of_states_mass_mₑ": 5.6, "effective_density_of_valence_states_at_300_K_per_cm3": 3.3e+20, "valence_top_at": "zone-boundary point k = (0, 0.5, 0.5)", "distance_to_the_next_valence_band_of_its_spin_eV": 0.04}, "structure": {"cell": {"a": 5.254, "b": 11.313, "c": 4.949, "beta": 111.72}, "sites": [["Cu", "2a", 0, 0, 0], ["Cu", "4e", 0.3684, 0.1576, 0.7389], ["P", "4e", 0.2432, 0.6165, 0.1121], ["O", "4e", 0.0148, 0.1847, 0.4233], ["O", "4e", 0.2381, 0.0005, 0.7821], ["O", "4e", 0.2791, 0.5836, 0.8246], ["O", "4e", 0.5033, 0.6838, 0.3103]], "relaxed_in": "r²SCAN", "starting_structure": "a guess, made by putting other elements into another crystal's structure, and relaxing or resizing it with learned potentials"}, "ground_state": {"method": "r²SCAN", "program": "dft", "energy_above_hull_meV_per_atom": 7, "magnetic_order": "antiferromagnetic", "kind_of_order_is_decided_in_this_method": false}, "notes_on_the_results": {"notes": ["The conduction band comes within 0.02 eV of its bottom at a point near k = (0.51, 0.16, −0.34) too.", "Holes, whose edge lies at the zone-boundary point k = (0, 0.5, 0.5): 1.83 mₑ at 10° from the normal to the ab plane, 8.42 at 10° from a and 690 along b, with a harmonic mean of 4.50. Their density-of-states mass, with all bands and valleys, is 5.62 mₑ. At the edge's own wavevector, the next band of its spin lies 0.10 eV lower. Among the states within 0.1 eV of the edge, that vertical distance falls to about 0.04 eV.", "HSE06 puts the conduction bottom at zone-boundary point k = (0.5, 0.5, −0.5), so the electrons' masses may differ from these.", "The gap of these bands, 1.21 eV, is well under HSE06's, 3.86, but HSE06 can overstate the gaps of such compounds, so either may be the nearer.", "The remaining notes are on the crystal's structure and ground state.", "The crystal lies 7 meV per atom above another structure of this formula, one from the Materials Project in space group P-1.", "The magnetic order is undecided, since the lowest states are too close to rank with confidence.", "The gap depends on the order: in r²SCAN and on the same k-points, another state, with a net moment of 1.0 μB per formula unit, has a gap that is 0.14 eV narrower.", "Without a U, the gap in r²SCAN of a compound with moments on an open d shell can be several times too narrow."], "on_the_method": {"known_error": "We have no test on magnets or on bands as narrow as its electrons' and holes', whose masses depend strongly on the functional, and whose real carriers often hop as small polarons."}}, "run_times": {"this_property": ["r²SCAN single point with band energies, 6 runs (26 atoms, 140 k-points, spin-polarised): from 27 s (bands at 2 k-points) to 87 s (bands at 320 k-points) on 16 vCPUs (AMD EPYC), summing to 5.8 min.", "BoltzTraP2, band interpolation and Boltzmann transport (26 atoms, 16 bands, 563 irreducible k-points): 9 s on 4 vCPUs (AMD EPYC).", "Together these used 93 vCPU-minutes."]}}